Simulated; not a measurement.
{"property": "energy of a planar fault", "host": "GaN", "host_structure": "wurtzite", "fault": "I1 stacking fault on (0 0 0 1)", "series": ["The I1 stacking fault on (0 0 0 1) in wurtzite crystals", "Planar faults in wurtzite GaN"], "definition": "The energy is the excess over the perfect crystal, for each unit of the fault's area.", "method": "r²SCAN, with plane waves and PAW, in a periodic cell of 38 atoms with no vacuum, and one fault in its 49 Å. The stacking defines the structure, so none was searched for. The atoms and the cell relaxed along the normal, keeping the threefold symmetry. The plane waves faded out smoothly about a cutoff of 510 eV, with Gaussian smearing of 0.01 eV, and energies are taken to zero width. It was relaxed on 9×9×1 k-points, and its energy is on 14×14×1 (generalised). The DFT code's search for lower electronic states ran on each final structure, and included magnetic ones. HSE06, PBEsol and LDA repeated it as single points on r²SCAN's structures, at 480, 480 and 480 eV. The structures were scaled by 1.000 for PBEsol and 0.991 for LDA, which brings the pure host to that functional's own volume. HSE06 took the coarser mesh, and its energies add r²SCAN's change from that to the finer one. TASK gave band edges alone. There is no spin–orbit coupling, and no vibration or temperature. Neighbours are listed out to 2.37 Å, or to 1.22 times the nearest one's distance if that is more.", "known_errors": "Against measured intrinsic, I2 and single Shockley faults in 20 semiconductors, the median error was 10% (6 mJ/m²) in r²SCAN, 11% in HSE06, 18% in PBEsol and 29% in LDA. r²SCAN missed by a factor of 1.7 to 4.6 in ZnO, where it was low, and in GaN, InN, BeO, ZnS and ZnSe, where it was high. Other stackings' energies weren't checked. Cells half as long again moved 14 faults' energies by 1.2 mJ/m² (0.5%) on average, and at most by 9 (2.5%).", "fault_energy_mJ_per_m2": {"r2SCAN": 25.1, "HSE06": 34.5, "PBEsol": 20.4, "LDA": 18.8}, "agreement": "The methods agree on the sign. They span 15.7, or 64% of their mean size.", "band_edges": {"about": "These are one-electron levels of the repeated cell, with no exciton. Each shift is from the perfect crystal's edge, aligned by the atoms' potentials midway between faults, and a narrowing over the gap means that the bands overlap. r²SCAN looked for the edges at the crystal's valleys and along lines of the plane's zone, and the other functionals took its best k-points, which are in the cell's first two reciprocal vectors. A share is a level's within 5 Å of a fault's middle, where 21% of the atoms lie. A level that the fault binds weakly or repels depends on the faults' spacing, and on the field that their steps of potential leave between them. A shift away from the gap comes from the repetition, and a lone fault has none. Against 12 measured falls of an exciton's energy at stacking faults, HSE06's narrowing had a median error of 23% (0.03 eV). It was within 15% for six of seven faults in 4H-SiC and 78% too large for the (4,1) fault, and 31 to 52% too small in GaN, ZnO and GaAs. Other boundaries' levels weren't checked. Cells half as long again moved five narrowings by 0.02 eV (14%) on average, and more than doubled 3C-SiC's, which is polar.", "HSE06": {"perfect_gap_eV": 3.214, "narrowing_eV": 0.028, "last_filled_level": {"shift_eV": 0.013, "share_near_a_fault": 0.22, "k_in_the_plane": [0.0, 0.0]}, "first_empty_level": {"shift_eV": -0.016, "share_near_a_fault": 0.26, "k_in_the_plane": [0.0, 0.0]}}, "r2SCAN": {"perfect_gap_eV": 2.367, "narrowing_eV": 0.026, "last_filled_level": {"shift_eV": 0.012, "share_near_a_fault": 0.23, "k_in_the_plane": [0.0, 0.0]}, "first_empty_level": {"shift_eV": -0.014, "share_near_a_fault": 0.25, "k_in_the_plane": [0.0, 0.0]}}, "TASK": {"perfect_gap_eV": 3.11, "narrowing_eV": 0.033, "last_filled_level": {"shift_eV": 0.015, "share_near_a_fault": 0.23, "k_in_the_plane": [0.0, 0.0]}, "first_empty_level": {"shift_eV": -0.018, "share_near_a_fault": 0.26, "k_in_the_plane": [0.0, 0.0]}}, "agreement_on_the_narrowing": "The methods agree on the sign. They span 0.007, or 24% of their mean size."}, "rise_in_an_electron's_potential_energy_across_the_fault_towards_the_cation_face_eV": {"r2SCAN": -0.092, "HSE06": -0.1, "PBEsol": -0.087, "LDA": -0.087}, "at_the_fault_r2SCAN": {"energy_for_each_cell_of_the_plane_meV": 13.8, "area_of_that_cell_ang2": 8.78, "on_the_coarser_mesh_mJ_per_m2": 25.1, "expansion_along_the_normal_ang": 0.006, "before_relaxing_mJ_per_m2": 25.4, "layers_by_cubic_or_hexagonal_stacking": "hhhhhhhhhchhhhhhhhh", "nearest_inequivalent_atoms": [{"element": "N", "height_ang": -4.21, "stacking": "hexagonal", "neighbours_ang": "3 Ga at 1.946, 1 Ga at 1.953", "bader_charge_e": -1.67}, {"element": "Ga", "height_ang": -3.57, "stacking": "hexagonal", "neighbours_ang": "3 N at 1.946, 1 N at 1.953", "bader_charge_e": 1.67}, {"element": "N", "height_ang": -1.62, "stacking": "hexagonal", "neighbours_ang": "3 Ga at 1.945, 1 Ga at 1.953", "bader_charge_e": -1.66}, {"element": "Ga", "height_ang": -0.98, "stacking": "cubic", "neighbours_ang": "3 N at 1.945, 1 N at 1.955", "bader_charge_e": 1.66}, {"element": "N", "height_ang": 0.98, "stacking": "cubic", "neighbours_ang": "3 Ga at 1.947, 1 Ga at 1.955", "bader_charge_e": -1.66}, {"element": "Ga", "height_ang": 1.62, "stacking": "hexagonal", "neighbours_ang": "3 N at 1.947, 1 N at 1.953", "bader_charge_e": 1.66}, {"element": "N", "height_ang": 3.57, "stacking": "hexagonal", "neighbours_ang": "3 Ga at 1.946, 1 Ga at 1.953", "bader_charge_e": -1.67}, {"element": "Ga", "height_ang": 4.21, "stacking": "hexagonal", "neighbours_ang": "3 N at 1.946, 1 N at 1.953", "bader_charge_e": 1.67}]}, "perfect_crystal_r2SCAN": {"space_group": "P6_3mc (186)", "unstrained_cell_to_which_the_indices_refer": {"a_ang": 3.184, "b_ang": 3.184, "c_ang": 5.184, "alpha": 90.0, "beta": 90.0, "gamma": 120.0}, "bulk_modulus_at_fixed_shape_and_sites_GPa": 197, "unstrained_gap_eV": 2.37, "atoms": [{"element": "N", "neighbours_ang": "3 Ga at 1.946, 1 Ga at 1.953", "bader_charge_e": -1.67}, {"element": "Ga", "neighbours_ang": "3 N at 1.946, 1 N at 1.953", "bader_charge_e": 1.67}]}, "structure_r2SCAN": {"space_group": "R3m (160)", "cell_ang": [[3.184, 0.0, 0.0], [1.592, 2.757, 0.0], [-1.592, 0.919, 49.257]], "atoms_ang": ["Ga 0.000 0.000 -0.003", "N 1.592 2.757 1.950", "Ga 1.592 0.919 2.590", "N 1.592 0.919 4.543", "Ga 1.592 2.757 5.182", "N 1.592 2.757 7.135", "Ga 1.592 0.919 7.774", "N 1.592 0.919 9.727", "Ga 1.592 2.757 10.367", "N 1.592 2.757 12.320", "Ga 1.592 0.919 12.959", "N 1.592 0.919 14.912", "Ga 1.592 2.757 15.551", "N 1.592 2.757 17.504", "Ga 1.592 0.919 18.143", "N 1.592 0.919 20.097", "Ga 1.592 2.757 20.736", "N 1.592 2.757 22.689", "Ga 1.592 0.919 23.327", "N 1.592 0.919 25.282", "Ga 0.000 1.838 25.924", "N 0.000 1.838 27.876", "Ga 1.592 0.919 28.516", "N 1.592 0.919 30.469", "Ga 0.000 1.838 31.108", "N 0.000 1.838 33.061", "Ga 1.592 0.919 33.700", "N 1.592 0.919 35.653", "Ga 0.000 1.838 36.292", "N 0.000 1.838 38.246", "Ga 1.592 0.919 38.885", "N 1.592 0.919 40.838", "Ga 0.000 1.838 41.477", "N 0.000 1.838 43.430", "Ga 1.592 0.919 44.069", "N 1.592 0.919 46.022", "Ga 0.000 1.838 46.662", "N 0.000 1.838 48.615"]}, "run_times": ["r²SCAN relaxation of the perfect crystal, in the DFT code (4 atoms): 12 s on 8 vCPUs (AMD EPYC).", "r²SCAN relaxation of a fault, with single points of it and of the perfect crystal, in the DFT code (38 atoms): 127 s on 16 vCPUs (AMD EPYC).", "HSE06 single points on r²SCAN's structures, in the DFT code (38 atoms): 77 s on one H200.", "PBEsol search for the perfect crystal's volume, in the DFT code (4 atoms): 4 s on 8 vCPUs (AMD EPYC).", "PBEsol single points on r²SCAN's structures, in the DFT code (38 atoms): 50 s on 16 vCPUs (AMD EPYC).", "LDA search for the perfect crystal's volume, in the DFT code (4 atoms): 4 s on 8 vCPUs (AMD EPYC).", "LDA single points on r²SCAN's structures, in the DFT code (38 atoms): 50 s on 16 vCPUs (AMD EPYC).", "TASK single points on r²SCAN's structures, in the DFT code (38 atoms): 93 s on 16 vCPUs (AMD EPYC)."]}